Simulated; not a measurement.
{"formula": "C8H5KO4", "space_group": "Pca2_1", "property": "band gap", "method": {"name": "HSE06, without phonons or spin–orbit coupling, but for the values that name the coupling", "program": "dft", "known_error": "In our tests on crystals other than halides to which it gave 4 to 6 eV, HSE06 missed 14 measured band gaps by 0.4 eV on average, nearly always too narrow, and 28 edges of absorption by as much, either way."}, "notes": ["HSE06's band edges were sought on its k-mesh, at points where the ground state's bands lie at or near their edges, and where its own levels pointed to a narrower gap. So a place that symmetry doesn't fix is usually taken from those bands, and is only rough.", "Coordinates of k are in the reciprocal axes of the conventional cell."], "structure": {"cell": {"a": 9.493, "b": 13.056, "c": 6.332}, "sites": [["K", "4a", 0.095, 0.0368, 0.0106], ["H", "4a", 0.0496, 0.5325, 0.1375], ["H", "4a", 0.1194, 0.7829, 0.2048], ["H", "4a", 0.1501, 0.5888, 0.5888], ["H", "4a", 0.2602, 0.4763, 0.3397], ["H", "4a", 0.2697, 0.3029, 0.492], ["C", "4a", 0.0534, 0.4565, 0.2065], ["C", "4a", 0.063, 0.2611, 0.387], ["C", "4a", 0.056, 0.7076, 0.7733], ["C", "4a", 0.059, 0.6104, 0.6815], ["C", "4a", 0.0712, 0.1589, 0.4957], ["C", "4a", 0.1711, 0.4252, 0.3204], ["C", "4a", 0.1767, 0.3276, 0.4071], ["C", "4a", 0.177, 0.7788, 0.7469], ["O", "4a", -0.0016, 0.8527, 0.1657], ["O", "4a", 0.1481, 0.0917, 0.4165], ["O", "4a", 0.1621, 0.8723, 0.7435], ["O", "4a", 0.2013, 0.7317, 0.2284]], "relaxed_in": "r²SCAN+rVV10", "starting_structure": "a measured one from the Crystallography Open Database"}, "values": {"band_gap_eV": 4.68, "gap_type": "indirect, but nearly direct", "valence_top_at": "Γ", "conduction_bottom_at": "near k = (0.38, 0.38, 0.02)", "least_direct_gap_eV": 4.7, "least_direct_gap_at": "near k = (0.34, 0, 0)", "band_gap_with_spin_orbit_eV": 4.68}, "ground_state": {"method": "r²SCAN+rVV10", "program": "dft", "energy_above_hull_meV_per_atom": 163, "band_gap_eV": 3.73, "magnetic_order": "none"}, "notes_on_the_results": {"notes": ["Spin–orbit coupling doesn't change the gap in r²SCAN on this structure, and so is taken not to change HSE06's."]}, "run_times": {"this_property": ["HSE06 single point with band energies (72 atoms, 8 k-points, bands at 7 k-points): 48 s on 32 vCPUs (AMD EPYC).", "r²SCAN single point (72 atoms, 12 k-points): 32 s on 4 vCPUs (AMD EPYC).", "r²SCAN single point (72 atoms, 48 k-points): 22 s on 16 vCPUs (AMD EPYC).", "r²SCAN single point with band energies, 3 runs (72 atoms, 12 k-points): from 29 s (bands at 15 k-points) to 45 s (bands at 37 k-points) on 16 vCPUs (AMD EPYC), summing to 1.9 min.", "r²SCAN+SOC single point with band energies (72 atoms, 12 k-points, with a search for the band edges over many further k-points): 3.8 min on 16 vCPUs (AMD EPYC).", "Together these used 2.1 vCPU-hours.", "Of these, the runs added for a study of the band edges with spin–orbit coupling (methods run: r²SCAN, r²SCAN+SOC) used 99 vCPU-minutes.", "A calculation may also rest on runs that weren't added for it."]}}